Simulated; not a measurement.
{"formula": "AgMnBr3", "space_group": "C2/m", "property": "magnetic ground state among collinear orders", "method": {"name": "r²SCAN+U+rVV10 (U = 1.7 eV on Mn)", "program": "dft", "known_error": "On oxides and halides with a U in our tests, it told rightly whether a magnet has a net moment or is an antiferromagnet in 158 of 184, missed measured ordered moments by 0.3 μB on average, and gave an order to 10 of 11 that really have none. Its competing phases and elements may have used any of our builds. Put on one zero, their energies agreed within 0.13 meV per atom in nine of ten, but about one magnetic run in fifty ended in another state."}, "notes": ["The moments are spins alone, and a site's is that within a sphere whose radius is about 0.4 of its atom's shortest bond.", "A label such as Br1 counts that element's sites, in the structure's order.", "In our tests on five chlorides and bromides, the gap in r²SCAN with a U was up to 1.5 eV too narrow."], "caution": "Some of these results are doubtful; see the notes after them.", "structure": {"cell": {"a": 6.996, "b": 12.157, "c": 6.693, "beta": 111.26}, "sites": [["Ag", "4i", 0.0817, 0, 0.2386], ["Mn", "4g", 0, 0.3312, 0], ["Br", "4i", 0.2888, 0, 0.7456], ["Br", "8j", 0.2286, 0.3138, 0.7537]], "relaxed_in": "r²SCAN+U+rVV10 (U = 1.7 eV on Mn)", "starting_structure": "a calculated one from the Alexandria database"}, "values": {"magnetic_order": "antiferromagnetic", "kind_of_order_is_decided_in_this_method": true, "net_moment_μB_per_formula_unit": 0.0, "site_moments_μB": {"Mn": [4.56, -4.56], "Br1": [0.03, -0.03], "Br2": [0.04, -0.04]}, "list_of_orders": [{"order": "the ground state's order (spins opposed in none of the Mn–Mn pairs at 4.02 Å, none at 4.10 Å, all at 6.63 Å and all at 6.69 Å)", "energy_meV_per_magnetic_atom": -1.0}, {"order": "spins opposed in none of the Mn–Mn pairs at 4.02 Å, all at 4.10 Å, none at 6.63 Å and none at 6.69 Å", "energy_meV_per_magnetic_atom": -0.7}, {"order": "spins opposed in none of the Mn–Mn pairs at 4.02 Å, all at 4.10 Å, all at 6.63 Å and all at 6.69 Å", "energy_meV_per_magnetic_atom": -0.6}, {"order": "spins opposed in half of the Mn–Mn pairs at 4.02 Å, none at 4.10 Å, half at 6.63 Å and none at 6.69 Å", "energy_meV_per_magnetic_atom": -0.1}, {"order": "parallel spins", "energy_meV_per_magnetic_atom": 0}, {"order": "spins opposed in all of the Mn–Mn pairs at 4.02 Å, none at 4.10 Å, none at 6.63 Å and all at 6.69 Å", "energy_meV_per_magnetic_atom": 1.5}]}, "ground_state": {"method": "r²SCAN+U+rVV10", "program": "dft", "energy_above_hull_meV_per_atom": 25}, "notes_on_the_results": {"notes": ["By their coarse meshes of k-points, the list's energies can be several meV off.", "The crystal's strongest bonds, judged by their lengths, formed layers before its relaxation, and now form a three-dimensional network.", "Spins are parallel out to 4.10 Å, and opposed in all of the Mn–Mn pairs at 6.63 Å and in all at 6.69 Å. The spins form alternating (001) layers, 6.2 Å apart.", "This is the lowest state found from 12 collinear starts. The list's distances and energies, per Mn, are from rougher runs with fewer k-points, on the structure relaxed from parallel spins. With the full k-points, and relaxed only where that promised a gain, this state lies 1.0 meV per Mn below parallel spins. Relaxing this order promised next to no gain, so its structure is the one to which the parallel start relaxed. The list leaves out further states, from −0.1 up."]}}